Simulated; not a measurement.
{"formula": "C9H10O4", "space_group": "P1", "property": "electric field gradients and quadrupole couplings", "method": {"name": "r²SCAN+rVV10", "program": "dft", "known_error": "In our tests on 74 crystals, 83 quadrupole couplings of various elements lay typically 10% from the measured ones, and within 25% four times in five, though small ones can be far off."}, "notes": ["The gradients are for atoms at rest. Vzz is the tensor's principal value of largest size. A coupling is the size of eQVzz/h, for the isotope's tabulated quadrupole moment Q (Stone, IAEA, INDC(NDS)-0833, 2021). A site's number counts its element's sites in the structure's order.", "Our tests had no ²H. Where water or a CH₃, NH₃ or NH₄ group turns, a measured coupling is an average, and can be far smaller.", "The remaining notes are on the crystal's structure and ground state.", "In a crystal of molecules, the gap in r²SCAN+rVV10 was typically 35 to 45% narrower than by G₀W₀ in our tests."], "caution": "Some of these results are doubtful; see the notes after them.", "values": {"sites": {"C1": {"Vzz_1e21_V_per_m2": -3.71, "asymmetry": 0.32}, "C2": {"Vzz_1e21_V_per_m2": 3.37, "asymmetry": 0.06}, "C3": {"Vzz_1e21_V_per_m2": 2.04, "asymmetry": 0.32}, "C4": {"Vzz_1e21_V_per_m2": -1.36, "asymmetry": 0.81}, "C5": {"Vzz_1e21_V_per_m2": 3.42, "asymmetry": 0.12}, "C6": {"Vzz_1e21_V_per_m2": -3.51, "asymmetry": 0.87}, "C7": {"Vzz_1e21_V_per_m2": 4.84, "asymmetry": 0.05}, "C8": {"Vzz_1e21_V_per_m2": 4.12, "asymmetry": 0.26}, "C9": {"Vzz_1e21_V_per_m2": 1.79, "asymmetry": 0.38}, "H1": {"Vzz_1e21_V_per_m2": 2.85, "asymmetry": 0.07, "isotope": "2H", "quadrupole_coupling_size_MHz": 0.197, "highest_NQR_line_MHz": 0.151}, "H2": {"Vzz_1e21_V_per_m2": 2.85, "asymmetry": 0.05, "isotope": "2H", "quadrupole_coupling_size_MHz": 0.197, "highest_NQR_line_MHz": 0.15}, "H3": {"Vzz_1e21_V_per_m2": 2.65, "asymmetry": 0.07, "isotope": "2H", "quadrupole_coupling_size_MHz": 0.183, "highest_NQR_line_MHz": 0.141}, "H4": {"Vzz_1e21_V_per_m2": 3.4, "asymmetry": 0.14, "isotope": "2H", "quadrupole_coupling_size_MHz": 0.235, "highest_NQR_line_MHz": 0.185}, "H5": {"Vzz_1e21_V_per_m2": 2.71, "asymmetry": 0.06, "isotope": "2H", "quadrupole_coupling_size_MHz": 0.187, "highest_NQR_line_MHz": 0.143}, "H6": {"Vzz_1e21_V_per_m2": 2.71, "asymmetry": 0.16, "isotope": "2H", "quadrupole_coupling_size_MHz": 0.187, "highest_NQR_line_MHz": 0.148}, "H7": {"Vzz_1e21_V_per_m2": 2.87, "asymmetry": 0.08, "isotope": "2H", "quadrupole_coupling_size_MHz": 0.199, "highest_NQR_line_MHz": 0.153}, "H8": {"Vzz_1e21_V_per_m2": 2.61, "asymmetry": 0.08, "isotope": "2H", "quadrupole_coupling_size_MHz": 0.18, "highest_NQR_line_MHz": 0.138}, "H9": {"Vzz_1e21_V_per_m2": 2.68, "asymmetry": 0.1, "isotope": "2H", "quadrupole_coupling_size_MHz": 0.185, "highest_NQR_line_MHz": 0.143}, "H10": {"Vzz_1e21_V_per_m2": 2.86, "asymmetry": 0.05, "isotope": "2H", "quadrupole_coupling_size_MHz": 0.198, "highest_NQR_line_MHz": 0.151}, "O1": {"Vzz_1e21_V_per_m2": -14.0, "asymmetry": 0.27, "Vzz_axis": "at 89° to its shortest bond (to C)", "isotope": "17O", "quadrupole_coupling_size_MHz": 8.64, "highest_NQR_line_MHz": 2.55}, "O2": {"Vzz_1e21_V_per_m2": 15.3, "asymmetry": 0.38, "Vzz_axis": "at 33° to its shortest bond (to C)", "isotope": "17O", "quadrupole_coupling_size_MHz": 9.48, "highest_NQR_line_MHz": 2.77}, "O3": {"Vzz_1e21_V_per_m2": -15.5, "asymmetry": 0.96, "Vzz_axis": "at 86° to the line to its nearest atom, an H", "isotope": "17O", "quadrupole_coupling_size_MHz": 9.61, "highest_NQR_line_MHz": 2.56}, "O4": {"Vzz_1e21_V_per_m2": 14.4, "asymmetry": 0.5, "Vzz_axis": "at 45° to the line to its nearest atom, an H", "isotope": "17O", "quadrupole_coupling_size_MHz": 8.92, "highest_NQR_line_MHz": 2.56}}}, "structure": {"cell": {"a": 4.242, "b": 5.537, "c": 8.645, "alpha": 80.73, "beta": 79.02, "gamma": 84.37}, "sites": [["C", "1a", 0, 0, 0], ["C", "1a", 0.0336, 0.2021, 0.222], ["C", "1a", 0.1836, 0.7964, 0.0626], ["C", "1a", 0.2179, -0.0003, 0.2849], ["C", "1a", 0.2884, 0.7953, 0.2044], ["C", "1a", 0.3471, 0.0117, 0.4285], ["C", "1a", 0.6198, 0.7966, 0.6275], ["C", "1a", 0.7821, 0.547, 0.6664], ["C", "1a", 0.9226, 0.2027, 0.0817], ["H", "1a", 0.2402, 0.641, -0.0022], ["H", "1a", 0.4293, 0.6374, 0.2532], ["H", "1a", 0.4348, 0.8451, 0.7259], ["H", "1a", 0.4767, 0.3076, 0.6497], ["H", "1a", 0.7965, 0.9349, 0.5981], ["H", "1a", 0.7666, 0.1363, 0.8273], ["H", "1a", 0.7746, 0.358, 0.0346], ["H", "1a", 0.9395, 0.4918, 0.5605], ["H", "1a", 0.9313, 0.5573, 0.7547], ["H", "1a", 0.9771, 0.3589, 0.2854], ["O", "1a", 0.3443, 0.1998, 0.487], ["O", "1a", 0.472, 0.7947, 0.4907], ["O", "1a", 0.5579, 0.3647, 0.7353], ["O", "1a", 0.9058, 0.9895, 0.8623]], "relaxed_in": "r²SCAN+rVV10", "starting_structure": "a measured one from the Crystallography Open Database"}, "ground_state": {"method": "r²SCAN+rVV10", "program": "dft", "energy_above_hull_meV_per_atom": 188, "magnetic_order": "none"}, "notes_on_the_results": {"notes": ["By Löwdin's projections, O2's p orbital along the axis of Vzz holds 1.28 electrons, and the two across it 1.71 each on average; O3's p orbital along the axis of Vzz holds 1.89 electrons, and the two across it 1.50 each on average; O4's p orbital along the axis of Vzz holds 1.34 electrons, and the two across it 1.76 each on average. These counts move charge from anions to cations, so they compare only between sites with like neighbours, and to about 0.03 electron. In our tests such counts followed large changes of a gradient, but not always those of about 10%.", "Where the asymmetry is near 1, Vzz's sign and axis say little.", "The remaining notes are on the crystal's structure and ground state.", "Its volume ends 7% smaller than in the measured structure from which it began. The calculation leaves out thermal and zero-point expansion."]}, "run_times": {"this_property": ["r²SCAN+rVV10 single point with electric field gradients (23 atoms, 216 k-points): 13 s on 16 vCPUs (AMD EPYC).", "r²SCAN+rVV10 single point (23 atoms, 216 k-points): 14 s on 16 vCPUs (AMD EPYC).", "Together these used 7.2 vCPU-minutes."]}}